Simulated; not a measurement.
{"formula": "Mg5PtAu2", "space_group": "Pbam", "property": "electric field gradients and quadrupole couplings", "method": {"name": "r²SCAN", "program": "dft", "known_error": "These runs use's own PAW data, which differ from the ground state's."}, "notes": ["The gradients are for atoms at rest. Vzz is the tensor's principal value of largest size. A coupling is the size of eQVzz/h, for the isotope's tabulated quadrupole moment Q (Stone, IAEA, INDC(NDS)-0833, 2021). A site's number counts its element's sites in the structure's order.", "Spin–orbit coupling is left out, which can move the gradients at and beside Pt and Au. In our tests it moved some heavy elements' by next to nothing, and Bi's in Bi₂Se₃ by over half.", "We haven't compared a gradient at Pt with measurement, so the known error doesn't cover it."], "caution": "Some of these results are doubtful; see the notes after them.", "structure": {"cell": {"a": 5.753, "b": 11.109, "c": 4.481}, "sites": [["Mg", "2a", 0, 0, 0], ["Mg", "4g", 0.1248, 0.2692, 0], ["Mg", "4h", 0.1607, 0.6048, 0.5], ["Pt", "2c", 0, 0.5, 0], ["Au", "4h", 0.1335, 0.8589, 0.5]], "relaxed_in": "r²SCAN", "starting_structure": "a calculated one from the Alexandria database"}, "values": {"sites": {"Mg1": {"Vzz_1e21_V_per_m2": 0.81, "asymmetry": 0.53, "isotope": "25Mg", "quadrupole_coupling_size_MHz": 3.91, "highest_NQR_line_MHz": 1.12}, "Mg2": {"Vzz_1e21_V_per_m2": -0.44, "asymmetry": 0.46, "isotope": "25Mg", "quadrupole_coupling_size_MHz": 2.1, "highest_NQR_line_MHz": 0.606}, "Mg3": {"Vzz_1e21_V_per_m2": 0.83, "asymmetry": 0.58, "isotope": "25Mg", "quadrupole_coupling_size_MHz": 3.99, "highest_NQR_line_MHz": 1.13}, "Pt": {"Vzz_1e21_V_per_m2": -5.82, "asymmetry": 0.07}, "Au": {"Vzz_1e21_V_per_m2": 7.49, "asymmetry": 0.61, "Vzz_axis": "at 26° to its shortest bond (to Mg)", "isotope": "197Au", "quadrupole_coupling_size_MHz": 99.0, "highest_NQR_line_MHz": 52.5}}}, "ground_state": {"method": "r²SCAN", "program": "dft", "energy_above_hull_meV_per_atom": 32, "magnetic_order": "none"}, "notes_on_the_results": {"notes": ["By Löwdin's projections in the DFT code, Au's d orbitals hold 9.83 electrons, and dxy + dx²−y² − (dxz + dyz)/2 − dz² is −0.01, with z along the axis of Vzz. These counts move charge from anions to cations, so they compare only between sites with like neighbours, and to about 0.03 electron. A positive imbalance makes Vzz more positive, but uneven p orbitals, which aren't counted, often outweigh it.", "The gradient at Pt is what is left of large parts that cancel.", "The gradient at Au is less sure than the known error says. Those of linear gold(I) were 11 to 38% too small, and those of square-planar gold(III) up to 1.9 mm/s off, most of all where the measured one is near zero.", "At Mg1, Mg2, Mg3 and Pt, a coarser mesh of k-points may change the gradient by up to a quarter, or by 0.04 × 10²¹ V/m² where it is small."]}, "run_times": {"this_property": ["r²SCAN single point with electric field gradients (16 atoms, 640 k-points): 90 s on 4 vCPUs (Intel Xeon).", "r²SCAN single point with electric field gradients on a coarser k-mesh as a check (16 atoms, 336 k-points): 62 s on 4 vCPUs (Intel Xeon).", "r²SCAN single point (16 atoms, 336 k-points): 23 s on 16 vCPUs (Intel Xeon).", "Together these used 16 vCPU-minutes."]}}